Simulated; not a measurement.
{"formula": "LiVO(CO3)", "space_group": "P2_1/c", "property": "electric field gradients and quadrupole couplings", "method": {"name": "r²SCAN+U (U = 1 eV on V)", "program": "dft", "known_error": "In our tests on 74 crystals, none a known magnet or with a U, 83 quadrupole couplings lay typically 10% from the measured ones, but small ones can be far off, and in four salts with nearly degenerate d orbitals Fe's Mössbauer splittings were mostly 1.6 to 3 times too large."}, "notes": ["The gradients are for atoms at rest. Vzz is the tensor's principal value of largest size. A coupling is the size of eQVzz/h, for the isotope's tabulated quadrupole moment Q (Stone, IAEA, INDC(NDS)-0833, 2021). A site's number counts its element's sites in the structure's order.", "The gradients are those of the magnetic state, whose order, uneven filling of the orbitals or slight distortion can give a site a gradient or an asymmetry that the structure's symmetry forbids. Where it makes a site's atoms differ, the largest is given. An NQR line leaves out the hyperfine field of that order, which would split it.", "The remaining notes are on the crystal's structure and ground state.", "In our tests on oxides, the gap in r²SCAN with a U missed measured ones by 0.5 eV on average, and was about as often too wide as too narrow.", "r²SCAN+U can choose the wrong magnetic order, or give one to a crystal that really has none."], "caution": "Some of these results are doubtful; see the notes after them.", "values": {"sites": {"Li": {"Vzz_1e21_V_per_m2": 0.068, "asymmetry": 0.79, "isotope": "7Li", "quadrupole_coupling_size_MHz": 0.066, "highest_NQR_line_MHz": 0.036}, "V": {"Vzz_1e21_V_per_m2": -7.33, "asymmetry": 0.43, "Vzz_axis": "towards a neighbouring O", "isotope": "51V", "quadrupole_coupling_size_MHz": 9.22, "highest_NQR_line_MHz": 1.94}, "C": {"Vzz_1e21_V_per_m2": 2.89, "asymmetry": 0.57}, "O1": {"Vzz_1e21_V_per_m2": 13.1, "asymmetry": 0.84, "isotope": "17O", "quadrupole_coupling_size_MHz": 8.12, "highest_NQR_line_MHz": 2.21}, "O2": {"Vzz_1e21_V_per_m2": -14.6, "asymmetry": 0.54, "isotope": "17O", "quadrupole_coupling_size_MHz": 9.03, "highest_NQR_line_MHz": 2.58}, "O3": {"Vzz_1e21_V_per_m2": -2.43, "asymmetry": 0.3, "isotope": "17O", "quadrupole_coupling_size_MHz": 1.5, "highest_NQR_line_MHz": 0.443}, "O4": {"Vzz_1e21_V_per_m2": 12.1, "asymmetry": 0.67, "isotope": "17O", "quadrupole_coupling_size_MHz": 7.5, "highest_NQR_line_MHz": 2.09}}}, "structure": {"cell": {"a": 3.118, "b": 9.261, "c": 9.24, "beta": 91.61}, "sites": [["Li", "4e", 0.2496, 0.1927, 0.4078], ["V", "4e", 0.2629, 0.5612, 0.3813], ["C", "4e", 0.245, 0.6307, 0.8348], ["O", "4e", 0.2343, 0.5077, 0.7606], ["O", "4e", 0.2403, 0.6288, 0.9689], ["O", "4e", 0.2466, 0.1122, 0.9983], ["O", "4e", 0.2654, 0.7495, 0.7606]], "relaxed_in": "r²SCAN+U (U = 1 eV on V)", "starting_structure": "a calculated one from the Materials Project"}, "ground_state": {"method": "r²SCAN+U", "program": "dft", "energy_above_hull_meV_per_atom": 41, "magnetic_order": "ferromagnetic", "kind_of_order_is_decided_in_this_method": false}, "notes_on_the_results": {"notes": ["By Löwdin's projections, V's d orbitals hold 3.27 electrons, and dxy + dx²−y² − (dxz + dyz)/2 − dz² is −0.60, with z along the axis of Vzz. These counts move charge from anions to cations, so they compare only between sites with like neighbours, and to about 0.03 electron. A positive imbalance makes Vzz more positive, but uneven p orbitals, which aren't counted, often outweigh it.", "Where the asymmetry is near 1, Vzz's sign and axis say little.", "The remaining notes are on the crystal's structure and ground state.", "The magnetic order is undecided, since the lowest states are too close to rank with confidence.", "The gap depends on the order: in r²SCAN+U and on the same k-points, another state, with opposed spins and no net moment, has a gap that is 0.06 eV wider.", "The electrons with a U may settle in several states, and this is the lowest that a search found in this cell."]}, "run_times": {"this_property": ["r²SCAN+U single point with electric field gradients (28 atoms, 144 k-points, spin-polarised): 46 s on 16 vCPUs (Intel Xeon).", "r²SCAN+U single point (28 atoms, 144 k-points, spin-polarised): 70 s on 16 vCPUs (Intel Xeon).", "Together these used 31 vCPU-minutes."]}}